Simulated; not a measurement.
{"formula": "BaLaAgTe2Se", "space_group": "Cmcm", "property": "refractive index and optical absorption", "method": {"name": "r²SCAN+rVV10 by independent particles, moved to HSE06's gap, without excitons, local fields, phonons or spin–orbit coupling", "program": "dft", "known_error": "In our tests on 54 crystals with direct gaps over 1.2 eV, it missed the refractive index measured below the gap by 3% on average, while Abbe numbers were about a quarter too high, and absorption near the edge was often only half the measured."}, "notes": ["If p, d or f levels of Te form a band edge, spin–orbit coupling mixes them, which can brighten a weak or forbidden transition, though not one that parity forbids, and can shrink the spread between polarisations. r²SCAN+rVV10 misplaces the f levels of La, so the transitions from or to them are unreliable.", "The onsets share the error of HSE06's gap. In our tests on 80 compounds of Cu or Ag, HSE06 missed the measured gap by 0.35 eV on average, and was usually too narrow.", "Coordinates of k are in the reciprocal axes of the conventional cell.", "The remaining notes are on the crystal's structure and ground state.", "r²SCAN+rVV10 puts Cu's and Ag's filled d levels too high, so such a compound's gap is typically 0.6 to 1.1 eV too narrow, and can close.", "With spin–orbit coupling a gap in r²SCAN+rVV10 is usually too narrow, so it needn't be nearer the real one than the gap without."], "caution": "Some of these results are doubtful; see the notes after them.", "structure": {"cell": {"a": 4.563, "b": 14.907, "c": 11.25}, "sites": [["Ag", "4c", 0, 0.4738, 0.25], ["Ba", "4c", 0, 0.7347, 0.25], ["La", "4a", 0, 0, 0], ["Te", "8f", 0, 0.3538, 0.0596], ["Se", "4c", 0, 0.0745, 0.25]], "relaxed_in": "r²SCAN+rVV10", "starting_structure": "a calculated one from the Open Quantum Materials Database"}, "values": {"refractive_index_at_long_wavelengths": 2.72, "electronic_permittivity": 7.41, "refractive_index_at_589_nm": 3.09, "refractive_index_at_589_nm_by_polarisation": {"along a": 3.14, "along b": 3.11, "along c": 3.01}, "birefringence_at_long_wavelengths": 0.048, "birefringence_at_589_nm": 0.126, "abbe_number": null, "onset_of_direct_absorption_at_1_per_μm_eV": 2.2, "onset_above_band_gap_eV": 0.54, "onset_of_direct_absorption_at_10_per_μm_eV": 2.92, "direct_absorption_at_589_nm_per_μm": 0.069, "efficiency_of_an_ideal_solar_cell_0.5_μm_thick_by_direct_absorption_percent": 12.9}, "ground_state": {"method": "r²SCAN+rVV10", "program": "dft", "energy_above_hull_meV_per_atom": 0, "magnetic_order": "none"}, "notes_on_the_results": {"notes": ["Every transition is moved up by 0.34 eV, which makes the least direct gap 2.09 eV, as in HSE06. The band gap in HSE06 is 1.66 eV, and without phonons nothing is absorbed between the two.", "The transition across r²SCAN+rVV10's least direct gap, at a point near k = (0, 0.59, 0), is weak: its Kane energy 2|p|²/m is 0.07 eV, as a mean over polarisations (0.00 along a, 0.00 along b and 0.21 along c). The first transition at that point whose mean Kane energy is 1 eV or more lies 0.91 eV higher.", "Some polarisation reaches 1 per μm at 2.17 eV, and at 2.42 eV all of them do, a spread of 0.24 eV. By axis, it is first reached at 2.17 eV along a, 2.25 eV along b and 2.42 eV along c.", "Up to 9 eV, the mean ε₂, smoothed, has a peak of 11 at 3.9 eV.", "Light of 589 nm lies above the direct gap, so the index there is the real part of a complex one, which we haven't tested and which can change fast with the wavelength. The mean index rises by 0.3535 from 656 to 486 nm, for an Abbe number of 5.9, which doesn't count, since the crystal absorbs at or near those wavelengths.", "Sunlight (AM1.5G) offers 23.6 mA/cm² above the band gap of 1.66 eV, of which a film 500 nm thick on a mirror, with no reflection at its front, absorbs 10.5 by direct transitions. With only the radiative loss of a perfect absorber with that gap, a film's efficiency would be 12.9%. With so indirect a gap a real film also absorbs with a phonon's help, as silicon does, and could be far more efficient.", "Spin–orbit coupling, which is left out, narrows the least direct gap by 0.14 eV, and may move the onsets by as much."]}, "run_times": {"this_property": ["HSE06 single point with band energies (12 atoms, 48 k-points, bands at 2 k-points): 47 s on 16 vCPUs (AMD EPYC).", "r²SCAN+rVV10 single point with independent-particle optics, 2 runs (12 atoms, 48 k-points): 53 s (1 k-point for the optics, 58 empty bands) and 14 min (101 empty bands) on 4 vCPUs (AMD EPYC).", "Together these used 71 vCPU-minutes."]}}